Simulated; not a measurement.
{"formula": "Sr4Ga2Bi5", "space_group": "P2/m", "property": "optical response and colour of a metal", "method": {"name": "r²SCAN+rVV10", "program": "dft", "known_error": "In our tests on 21 metals, its reflectance near 633 nm missed the measured one by 4 percentage points in the median, but by 19 to 28 in copper, TiN and AuAl₂, and in an earlier test by 38 in VN."}, "notes": ["The spectrum is that of independent particles, without local fields or spin–orbit coupling. The free electrons' damping isn't calculated, but taken as 0.1 eV. The transitions between bands are smeared by 0.1 eV, and their lifetimes, which would smooth peaks and dips, are left out.", "A reflectance is a flat surface's at normal incidence, and the colour is that of its mirror reflection in daylight. They and ε are means over polarisations. The film is free-standing and has that mean ε, and the sunlight is AM1.5G. The sphere is far smaller than the wavelength, and a value for a range is a mean over photon energy.", "The lowest plasmon is taken as the first energy at which ε₁ rises through zero with an ε₂ under 2, or under 5 if that zero is sharp. The strongest peak of energy loss can lie far higher. Over 8 eV ε₁ often grazes zero, so the plasmon can be many eV wide, and another zero could have counted. Its energy hasn't been tested against measurement."], "values": {"unscreened_plasma_energy_of_free_electrons_eV": 3.32, "least_unscreened_plasma_energy_over_polarisations_eV": 2.75, "polarisation_of_plasmon_and_onset": "in the direction in which the crystal conducts best", "lowest_plasmon_eV": 11.19, "interband_onset_eV": null, "reflectance_percent": {"450 nm": 49, "550 nm": 49, "633 nm": 46, "650 nm": 44}, "permittivity_at_633_nm": {"ε1": 0.4, "ε2": 14}, "interband_ε2": {"0.5 eV": 52, "0.75 eV": 38, "1 eV": 20, "1.25 eV": 15, "1.5 eV": 16, "2 eV": 14, "3 eV": 9.1, "5 eV": 6.7}, "colour_CIELAB": {"L*": 75, "a*": -3, "b*": -1, "C*": 3}, "sunlight_absorbed_by_an_opaque_piece_percent": 49, "daylight_through_a_10_nm_film_percent": 33, "width_of_hyperbolic_range_eV": 0.0, "absorption_of_a_small_sphere_in_water_um2_per_um3": {"400 to 700 nm": 15, "700 to 1350 nm": 8.6}, "mean_interband_ε2_from_800_to_2500_nm": 27}, "structure": {"cell": {"a": 7.956, "b": 4.666, "c": 9.75, "beta": 92.11}, "sites": [["Sr", "2m", 0.2317, 0, 0.6032], ["Sr", "2m", 0.2893, 0, 0.1231], ["Ga", "2n", 0.4357, 0.5, 0.3855], ["Bi", "1b", 0, 0.5, 0], ["Bi", "2n", 0.0923, 0.5, 0.3366], ["Bi", "2n", 0.3707, 0.5, 0.8456]], "relaxed_in": "r²SCAN+rVV10", "starting_structure": "a calculated one from the Alexandria database"}, "ground_state": {"method": "r²SCAN+rVV10", "program": "dft", "energy_above_hull_meV_per_atom": 85, "magnetic_order": "none"}, "notes_on_the_results": {"notes": ["The free electrons' plasma energy is 3.32 eV (3.8 at 39° from c, 3.4 at 41° from a and 2.8 along b). The plasmon is given for light polarised in the direction in which the crystal conducts best. With the transitions between bands, the lowest plasmon lies at 11.19 eV, where that polarisation's ε₁ rises through zero and ε₂, with the free electrons' part, is 0.44.", "For light polarised in the direction in which the crystal conducts best, the ε₂ of the transitions between bands is already over 1 at 0.3 eV, the lowest energy that is looked at, so no onset is given. A clear window, in which it stays under 1 just above the plasmon, is looked for only where the plasmon lies under 5 eV.", "At 633 nm, by axis, ε is −11 + 22i at 8° from c, 5.1 + 18i nearly perpendicular to the bc plane and 7.1 + 2.0i along b. Depending on the polarisation, the reflectance runs from 22 to 66%, a contrast of 44 points.", "Between 0.5 and 5 eV, a small sphere of it in water absorbs with its most prominent peak at 1.04 eV, where its cross-section for each volume is 14 μm² per μm³ and ε is −3.0 + 2.9i for the polarisation that absorbs most. By 5 eV that cross-section has risen further, to 75. The sphere's plasmon needs ε₁ near −3.5 and a small ε₂.", "From 1.19 eV to 5.38 eV, ε₁ is negative for one polarisation and positive for another, and that is the widest of several such stretches. But to count as hyperbolic it has to be larger in size than ε₂ in both, and no such range is 0.05 eV wide. Within that stretch it comes nearest at 2.52 eV, where ε is −9.6 + 11i at 8° from c and 8.9 + 7.6i along b."]}, "run_times": {"this_property": ["r²SCAN+rVV10 single point with independent-particle optics (11 atoms, 168 k-points, 84-point k-mesh for the optics, 189 bands, k·p interpolation between the k-points): 50 s on 16 vCPUs (AMD EPYC)."]}}